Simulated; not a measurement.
{"material": "amorphous SiO₂/largely crystalline HfO₂ with an oxide layer of 50% Mg and 50% Y", "family": "dipole layers between amorphous silica and largely crystalline hafnia", "design": {"dopant": "Mg", "codopant": "Y", "share": 50}, "added_cations_1e14_per_cm2": {"Mg": 3.63, "Y": 3.63}, "method": "Learned potentials made this structure. NEP89 quenched the two films, and PET-MAD relaxed them, and then, with every mass set to 25 u, melted the middle of the stack at 5000 K, held it at 3200 K for 4.5 ps, cooled it to 1400 K in 9 ps and then to 100 K, and relaxed it. r²SCAN at 500 eV (PAW, Γ point, dipole correction) then relaxed it for up to 12 steps, towards 0.12 eV/Å. Atoms tagged 0 stayed where the potentials put them, and those tagged 2 moved as one body. The undoped stacks' and crystalline oxides' values were calculated beforehand in the DFT code, with the same PAW files. A threshold shift is the vacuum step of a blank, which is the same stack with a layer of HfO₂, less this stack's.", "check_against_measurements": "This method missed its check: for six elements, differences between mean shifts were 0.32 V off, where 0.25 was allowed and predicting no change gives 0.44. That supports a large change's direction, and not its size. The other quantities are unchecked. Measured with Y alone, in other stacks: −0.14 V for 0.1 nm of its oxide, and −0.22 V for 0.7 nm (Zheng et al., IEEE Transactions on Electron Devices, 2022).", "limits": "There is no silicon channel, gate metal or fixed charge, and the layer was put at the interface by hand. The potentials have no explicit long-range electrostatics. PET-MAD's energies favour large dipoles more than r²SCAN's do, so it probably exaggerates differences between layers. The slab's free faces can set its gap. The melt's height is fixed by an assumed volume for each oxide, which the added thickness mostly repeats.", "note": "This is one small glass. Its step scatters from glass to glass by 0.6 to 1.2 V, depending on the layer, so only the mean of many is a prediction. A state's shares are as the DFT code divides it among the atoms, and another division would give other shares.", "zero_of_the_shifts": "The blank only adds HfO₂ to HfO₂, which should shift nothing, yet its vacuum step lies 0.26 ± 0.05 V from that of the stack with no layer, for an unknown cause. So the zero of these shifts is unsure by about that much, and those from the blank were mostly more negative than the measured ones.", "threshold_shift_of_all_cells_V": {"mean": -0.422, "standard_error": 0.072, "cells": 128, "mean_from_the_stack_with_no_layer": -0.158}, "r2SCAN": {"vacuum_step_hafnia_less_silica_eV": -1.394, "slab_gap_eV": 4.23, "highest_filled_state_shares": {"O": 0.95, "Si": 0.01, "Hf": 0.04, "Y": 0.01, "Mg": 0.0}, "lowest_empty_state_shares": {"O": 0.4, "Si": 0.0, "Hf": 0.6, "Y": 0.0, "Mg": 0.0}, "threshold_shift_V": -0.02, "largest_force_left_eV_per_angstrom": 1.178, "dopants": {"Mg": {"effective_coordination_number": 4.67, "oxygen_bond_angstrom": 2.051, "share_of_its_oxygens_on_Si": 0.47, "share_of_its_oxygens_on_Hf": 0.67}, "Y": {"effective_coordination_number": 5.53, "oxygen_bond_angstrom": 2.279, "share_of_its_oxygens_on_Si": 0.33, "share_of_its_oxygens_on_Hf": 0.71}}, "Si_O_Si_bridges": 43, "oxygens_on_one_Si": 10, "O_O_bonds": 0}, "structure_from_the_learned_potentials": {"cell_angstrom": [10.5, 10.5, 28.0], "elements": "O O O O O Si Si O Si Si Si O Si Si O O O Si O Si Si O O Si Si Si O O O O O Si O O O O O O O O Si O O O Si O O O O O O O O Si O O O Si Si O Si Si Si O Si O Si O O O O O Hf O O O Hf O Hf O O O O O O O Hf O O O Hf Hf O O O O Hf O O O O O O Hf Hf O Hf O Hf O O Hf O O Hf Hf O O Hf O Hf O Hf O Hf O Hf O O Hf O Hf O O Hf O O O O O O O Hf Hf O Y O Y Mg O O Mg O Y Mg O Mg O O O O Y", "tags": "101011000000111100101101001100010011001110100001010111001011010010110110211222221212112212212221212111111112222111222112211211122212121221211211111111111111111111", "positions_angstrom": [[1.335, 9.697, 11.268], [6.463, 9.793, 5.137], [8.422, 6.044, 11.98], [7.145, 3.904, 5.518], [6.028, 5.254, 12.678], [9.22, 0.822, 8.832], [5.062, 9.721, 5.975], [4.737, 3.018, 6.061], [2.286, 0.317, 6.055], [1.471, 7.931, 7.324], [6.609, 5.971, 8.41], [3.157, 4.156, 7.791], [6.122, 5.628, 14.295], [9.64, 4.968, 11.857], [1.255, 8.278, 8.926], [6.355, 7.692, 11.806], [5.326, 6.929, 8.036], [5.747, 4.28, 6.253], [3.524, 9.612, 14.679], [3.699, 2.698, 7.251], [0.807, 9.635, 9.66], [5.405, 2.604, 10.984], [3.79, 0.089, 5.419], [2.165, 5.64, 11.841], [8.681, 3.822, 6.086], [6.807, 9.943, 8.404], [9.724, 9.926, 9.544], [5.755, 10.118, 12.234], [4.597, 8.189, 5.865], [6.177, 4.528, 7.804], [0.676, 4.201, 8.43], [4.233, 2.14, 10.057], [8.748, 3.639, 7.706], [8.982, 10.395, 5.198], [2.978, 6.91, 12.387], [6.69, 5.819, 10.011], [1.889, 9.407, 6.766], [8.011, 6.479, 7.689], [9.712, 2.14, 9.621], [7.606, 0.832, 8.75], [2.195, 4.22, 9.12], [4.516, 2.015, 8.47], [1.756, 2.402, 14.617], [9.978, 0.842, 7.414], [9.97, 1.032, 5.798], [5.452, 10.163, 7.514], [8.366, 7.775, 5.375], [4.075, 2.248, 13.654], [2.732, 6.909, 7.071], [1.509, 0.594, 9.401], [0.962, 0.732, 5.19], [1.699, 1.771, 12.156], [3.675, 0.717, 10.775], [2.08, 0.739, 10.95], [9.45, 2.54, 5.439], [2.49, 1.681, 6.928], [8.356, 9.517, 11.961], [7.912, 9.303, 5.716], [6.872, 9.25, 11.445], [6.622, 9.215, 9.815], [9.066, 6.73, 6.43], [6.869, 6.148, 11.578], [4.341, 6.862, 6.726], [4.889, 5.607, 5.821], [2.59, 2.739, 13.268], [9.337, 5.275, 5.748], [9.749, 3.647, 8.998], [6.7, 2.199, 14.365], [0.046, 7.358, 6.76], [2.346, 5.431, 10.196], [9.432, 4.541, 10.29], [7.828, 9.237, 7.35], [9.178, 9.432, 21.323], [6.235, 2.588, 18.798], [8.644, 4.179, 17.123], [10.291, 0.682, 21.044], [6.51, 7.682, 22.414], [5.358, 2.432, 22.853], [3.919, 2.43, 21.334], [2.55, 9.424, 22.796], [6.441, 9.471, 18.594], [0.106, 5.933, 22.859], [6.389, 5.763, 18.681], [5.359, 5.936, 22.853], [3.731, 7.572, 17.119], [8.96, 9.239, 19.139], [6.51, 4.183, 22.419], [2.549, 5.927, 22.807], [0.515, 0.069, 13.933], [10.292, 4.181, 21.047], [9.175, 2.433, 21.326], [2.474, 7.818, 18.71], [2.513, 0.681, 20.848], [5.038, 4.18, 21.037], [2.55, 2.423, 22.812], [5.208, 4.836, 15.387], [9.177, 5.933, 21.322], [3.085, 2.413, 19.181], [0.106, 2.43, 22.863], [8.872, 2.465, 19.248], [1.182, 8.987, 16.288], [0.718, 3.907, 17.688], [8.962, 5.864, 19.22], [2.426, 4.267, 18.673], [7.842, 7.855, 15.288], [9.314, 7.467, 14.114], [10.111, 9.648, 17.427], [5.04, 7.679, 21.028], [3.921, 5.928, 21.333], [2.516, 7.668, 20.848], [7.797, 2.436, 22.791], [7.539, 7.739, 18.664], [3.425, 0.725, 16.836], [0.807, 0.894, 17.297], [1.258, 7.678, 22.433], [1.257, 4.177, 22.439], [7.766, 4.182, 20.834], [0.524, 5.85, 12.019], [4.9, 5.959, 17.319], [7.766, 0.686, 20.834], [6.507, 0.683, 22.417], [6.401, 7.494, 16.921], [2.417, 0.571, 18.637], [7.797, 9.433, 22.784], [10.006, 5.634, 17.588], [9.021, 7.434, 17.118], [7.239, 0.856, 18.774], [2.514, 4.17, 20.855], [0.107, 9.43, 22.86], [3.923, 9.429, 21.325], [8.99, 9.575, 15.659], [1.259, 0.678, 22.435], [9.253, 2.129, 15.228], [10.294, 7.683, 21.039], [7.533, 4.044, 18.819], [5.358, 9.432, 22.847], [7.798, 5.936, 22.786], [3.705, 9.518, 19.123], [7.768, 7.68, 20.832], [3.685, 5.963, 19.17], [3.805, 4.191, 17.255], [5.036, 0.682, 21.032], [1.913, 0.06, 15.381], [7.716, 0.724, 15.501], [6.594, 9.547, 15.019], [4.758, 2.567, 15.83], [2.517, 4.248, 12.669], [10.171, 8.879, 12.917], [9.92, 2.427, 17.224], [2.742, 2.945, 10.01], [8.66, 0.779, 17.394], [0.005, 2.016, 13.735], [7.639, 5.506, 14.821], [5.035, 9.447, 16.671], [8.255, 3.656, 14.504], [9.552, 3.734, 12.909], [5.66, 1.641, 12.649], [5.765, 7.205, 14.409], [6.154, 1.012, 16.779], [1.158, 9.351, 18.877], [1.221, 6.275, 18.394], [4.456, 8.405, 13.155]]}, "structure_after_r2SCAN": {"cell_angstrom": [10.5, 10.5, 28.0], "elements": "O O O O O Si Si O Si Si Si O Si Si O O O Si O Si Si O O Si Si Si O O O O O Si O O O O O O O O Si O O O Si O O O O O O O O Si O O O Si Si O Si Si Si O Si O Si O O O O O Hf O O O Hf O Hf O O O O O O O Hf O O O Hf Hf O O O O Hf O O O O O O Hf Hf O Hf O Hf O O Hf O O Hf Hf O O Hf O Hf O Hf O Hf O Hf O O Hf O Hf O O Hf O O O O O O O Hf Hf O Y O Y Mg O O Mg O Y Mg O Mg O O O O Y", "tags": "101011000000111100101101001100010011001110100001010111001011010010110110211222221212112212212221212111111112222111222112211211122212121221211211111111111111111111", "positions_angstrom": [[1.44, 9.708, 11.256], [6.463, 9.793, 5.137], [8.114, 6.064, 11.981], [7.145, 3.904, 5.518], [5.521, 5.255, 12.395], [9.231, 0.834, 8.845], [5.062, 9.721, 5.975], [4.737, 3.018, 6.061], [2.286, 0.317, 6.055], [1.471, 7.931, 7.324], [6.609, 5.971, 8.41], [3.157, 4.156, 7.791], [5.4, 5.658, 13.985], [9.36, 5.048, 11.766], [1.235, 8.28, 8.921], [6.066, 7.711, 11.784], [5.326, 6.929, 8.036], [5.747, 4.28, 6.253], [3.125, 9.791, 14.246], [3.699, 2.698, 7.251], [0.813, 9.62, 9.705], [5.372, 2.773, 10.896], [3.79, 0.089, 5.419], [1.833, 5.753, 11.75], [8.681, 3.822, 6.086], [6.807, 9.943, 8.404], [9.729, 9.966, 9.612], [5.834, 10.255, 12.081], [4.597, 8.189, 5.865], [6.177, 4.528, 7.804], [0.676, 4.201, 8.43], [4.196, 2.242, 10.032], [8.748, 3.639, 7.706], [8.982, 10.395, 5.198], [2.542, 7.086, 12.24], [6.602, 5.83, 9.981], [1.889, 9.407, 6.766], [8.011, 6.479, 7.689], [9.714, 2.17, 9.628], [7.612, 0.832, 8.75], [2.17, 4.263, 9.092], [4.516, 2.015, 8.47], [1.316, 2.436, 14.391], [9.978, 0.842, 7.414], [9.97, 1.032, 5.798], [5.452, 10.163, 7.514], [8.366, 7.775, 5.375], [3.704, 2.318, 13.5], [2.732, 6.909, 7.071], [1.522, 0.573, 9.348], [0.962, 0.732, 5.19], [1.451, 1.899, 11.941], [3.639, 0.856, 10.859], [2.022, 0.776, 10.904], [9.45, 2.54, 5.439], [2.49, 1.681, 6.928], [8.296, 9.04, 12.138], [7.912, 9.303, 5.716], [6.858, 9.18, 11.456], [6.71, 9.161, 9.803], [9.066, 6.73, 6.43], [6.571, 6.163, 11.533], [4.341, 6.862, 6.726], [4.889, 5.607, 5.821], [2.244, 2.846, 13.122], [9.337, 5.275, 5.748], [9.733, 3.67, 8.987], [6.336, 2.231, 14.068], [0.046, 7.358, 6.76], [2.162, 5.494, 10.15], [9.294, 4.633, 10.191], [7.828, 9.237, 7.35], [8.407, 9.471, 20.754], [5.647, 2.678, 17.807], [7.979, 4.229, 16.369], [9.52, 0.721, 20.475], [5.739, 7.72, 21.845], [4.587, 2.471, 22.285], [3.148, 2.469, 20.765], [1.779, 9.462, 22.227], [5.742, 9.486, 18.109], [-0.665, 5.971, 22.29], [5.668, 5.724, 18.202], [4.588, 5.974, 22.285], [3.164, 7.597, 16.626], [8.219, 9.446, 18.656], [5.739, 4.221, 21.85], [1.778, 5.966, 22.238], [0.22, 0.119, 13.555], [9.521, 4.219, 20.478], [8.404, 2.471, 20.757], [1.802, 7.849, 18.1], [1.742, 0.719, 20.28], [4.268, 4.219, 20.469], [1.779, 2.461, 22.244], [4.881, 4.642, 15.158], [8.406, 5.971, 20.753], [2.405, 2.482, 18.642], [-0.664, 2.468, 22.294], [8.162, 2.452, 18.624], [0.748, 9.039, 15.792], [-0.02, 3.972, 17.116], [8.301, 5.864, 18.523], [1.664, 4.338, 18.113], [7.351, 7.685, 14.998], [9.317, 6.788, 14.778], [9.552, 9.607, 16.92], [4.269, 7.717, 20.459], [3.15, 5.967, 20.764], [1.745, 7.707, 20.279], [7.026, 2.475, 22.222], [6.865, 7.8, 18.216], [2.982, 0.773, 16.49], [0.27, 0.925, 16.79], [0.487, 7.716, 21.864], [0.486, 4.216, 21.87], [6.995, 4.221, 20.266], [0.202, 5.986, 11.954], [4.227, 5.926, 16.83], [6.995, 0.725, 20.265], [5.736, 0.722, 21.848], [5.874, 7.438, 16.443], [1.788, 0.609, 18.158], [7.026, 9.472, 22.215], [9.394, 5.763, 16.738], [8.373, 7.748, 16.834], [6.676, 0.823, 18.119], [1.743, 4.209, 20.286], [-0.664, 9.469, 22.292], [3.152, 9.467, 20.756], [8.676, 9.404, 14.879], [0.488, 0.717, 21.866], [8.807, 2.015, 14.758], [9.523, 7.722, 20.47], [6.971, 4.127, 18.159], [4.588, 9.471, 22.278], [7.027, 5.975, 22.217], [2.993, 9.518, 18.619], [6.997, 7.719, 20.263], [2.936, 5.998, 18.624], [3.028, 4.252, 16.714], [4.266, 0.721, 20.463], [1.521, 0.263, 14.99], [7.265, 0.599, 14.861], [6.163, 9.305, 14.57], [4.386, 2.528, 15.758], [2.17, 4.39, 12.619], [10.036, 8.568, 13.498], [9.353, 2.401, 16.663], [2.726, 3.024, 9.992], [8.133, 0.626, 16.758], [-0.385, 2.044, 13.34], [6.993, 5.807, 14.354], [4.495, 9.359, 16.128], [7.8, 3.738, 14.347], [9.241, 3.814, 12.787], [5.312, 1.699, 12.472], [4.611, 7.058, 14.191], [5.714, 0.776, 16.198], [0.452, 9.36, 18.365], [0.551, 6.344, 17.667], [4.045, 8.575, 12.734]]}, "run_times": ["melt and quench of 2 cells with the learned potential PET-MAD, 64 runs (162 atoms): 3,751 to 5,517 s each on 4 vCPUs (AMD EPYC).", "r²SCAN relaxation, 128 runs (162 atoms): 134 to 1,151 s each on 16 vCPUs (AMD EPYC, Intel Xeon).", "HSE06 single point, 4 runs (162 atoms): 426 to 586 s each on 16 vCPUs (AMD EPYC)."]}